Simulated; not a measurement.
{"material": "rutile TiO₂ with 4 Sc for Ti and 4 Ta for Ti in 8 formula units, in the lowest arrangement found, stress-free", "wanted": "its energy against competing phases", "series": ["rutile TiO₂ with 4 M for Ti and 4 Ta for Ti in 8 formula units, in the lowest arrangement found, stress-free: M changes", "rutile TiO₂ with 4 Sc for Ti in 8 formula units, made neutral, in the lowest arrangement found, stress-free: what makes it neutral changes", "rutile TiO₂ with 4 Sc for Ti and 4 M for Ti in 8 formula units, in the lowest arrangement found, stress-free: M changes", "rutile TiO₂ with n times 1 Sc for Ti and 1 Ta for Ti, in the lowest arrangement found, stress-free: the share changes"], "method": "Plane-wave PAW DFT in VASP 6.6.1 (a patched build, r10), at 0 K and without spin, in a neutral periodic cell, Sc₄Ta₄O₁₆. It has a cutoff of 600 eV, mostly the GW potentials, a correction for Pulay stress, and 16 k-points, moved a quarter of a step off Γ. The learned potential PET-MAD relaxed all 7 distinct arrangements of the added and missing atoms. It then searched for distortions from 188 shaken starts, and PBEsol relaxed its lowest minimum. The arrangements had two searches, of which the second and longer favoured symmetric ones, and replaced the first only if PBEsol put it 3 meV per formula unit lower. As the cell repeats, its added Sc and Ta atoms form an endless network of sites under 4.7 Å apart. Each functional relaxed the atoms and the lattice itself, and went on downhill wherever a vibration at Γ was unstable, alone or with a strain, whose stiffness was taken from the learned potential. So only distortions with this cell's period were tried. Each other phase has its own search and relaxations, in a cell and on a k-mesh of its own. The α-PbO₂-type cell had no test of its vibrations in DFT. HSE06's energies are for the r²SCAN+rVV10 structures, as PBEsol's on a fine k-mesh plus the hybrid's change from it on a coarse one.", "definitions": "A formula unit is that of the undoped host, TiO₂, with its share of any added or missing atoms. Energies have no zero-point or thermal part, and no surfaces. A cell's framework is the bonds of the cations on Ti's sites, up to 1.3 times each one's mean length. The cell counts as its phase while it keeps most of the ideal framework's bonds, gains few others, and keeps roughly its shape, so it may be tilted, distorted, or rebuilt around a dopant. Coordinations are Hoppe's effective ones.", "known_errors": ["Against measurements, where the first method is judged by marks that were set beforehand.", "The enthalpy from undoped rutile to anatase, brookite and α-PbO₂-type TiO₂, in r²SCAN+rVV10, PBEsol, the LDA and HSE06: 3 changes are off by 169%, 287%, 240% and 305% of their mean size (mark 50%); the sign is right in 0, 0, 0 and 0 of 3 (mark 100%). That misses.", "Every method here puts undoped anatase, brookite and α-PbO₂-type TiO₂ below rutile, though all three are measured to lie above it.", "In four cases, finer k-meshes moved these energies by up to 1.5 meV per formula unit (6% of that difference), and HSE06's by up to 4 meV (1% of that one).", "A doped cell is one arrangement, and not an average over them. So the arrangement, and the cell's shape, can decide the sign of a change, and of a trend with the share.", "The learned potential slightly favours polar forms. Of the first 135 cells that were searched again from another seed, two ended lower, by 1 and 4 meV per formula unit. "], "the anatase phase's energy over the rutile one's, in meV per formula unit": {"r²SCAN+rVV10": 43.3, "PBEsol": -26.6, "LDA": 5.9, "HSE06": -57.6, "methods_agree_on_the_sign": "no"}, "the α-PbO₂-type phase's energy over the rutile one's, in meV per formula unit": {"r²SCAN+rVV10": -59.9, "PBEsol": -49.2, "LDA": -54.1, "HSE06": -51.1, "methods_agree_on_the_sign": "yes"}, "changes": {"from": "rutile TiO₂, stress-free", "the anatase phase's energy over the rutile one's, in meV per formula unit": {"r²SCAN+rVV10": 47.6, "PBEsol": 36.2, "LDA": 40.5, "HSE06": 33.7, "methods_agree_on_the_sign": "yes"}, "the α-PbO₂-type phase's energy over the rutile one's, in meV per formula unit": {"r²SCAN+rVV10": -33.3, "PBEsol": -26.8, "LDA": -25.6, "HSE06": -44.9, "methods_agree_on_the_sign": "yes"}}, "each_phase_in_r²SCAN+rVV10": {"rutile": {"space_group": "P-42_1m", "a_b_c_A": [4.739, 4.739, 3.143], "volume_per_formula_unit_A3": 35.3, "mean_bond_A_and_coordination": {"Sc": [2.101, 6.0], "Ta": [1.984, 5.9]}, "framework's_bonds": {"ideal": 48, "lost": 0, "new": 0}, "largest_shift_from_an_ideal_site_A": 0.1, "HSE06_gap_eV": 4.77}, "anatase": {"space_group": "P2/c", "a_b_c_A": [3.925, 3.925, 10.184], "volume_per_formula_unit_A3": 39.21, "mean_bond_A_and_coordination": {"Sc": [2.088, 6.0], "Ta": [1.98, 5.8]}, "framework's_bonds": {"ideal": 48, "lost": 0, "new": 0}, "largest_shift_from_an_ideal_site_A": 0.09, "HSE06_gap_eV": 5.35}, "α-PbO₂-type": {"space_group": "P2/c", "a_b_c_A": [4.798, 5.669, 5.1], "volume_per_formula_unit_A3": 34.67, "mean_bond_A_and_coordination": {"Sc": [2.106, 5.9], "Ta": [1.97, 5.5]}, "framework's_bonds": {"ideal": 48, "lost": 0, "new": 0}, "largest_shift_from_an_ideal_site_A": 0.14, "HSE06_gap_eV": 5.84}}, "run_times": ["a search with the learned potential PET-MAD, 3 runs (24 atoms): 56 to 146 s each on 16 vCPUs (AMD EPYC, Intel Xeon).", "a search with the learned potential PET-MAD, 3 runs (24 atoms): 140 to 158 s each on 32 vCPUs (AMD EPYC, Intel Xeon).", "PBEsol relaxation in VASP, 7 runs (24 atoms): 63 to 468 s each on 16 vCPUs (AMD EPYC, Intel Xeon).", "PBEsol forces on displaced atoms in VASP, 3 runs (24 atoms): 858 to 1,813 s each on 16 vCPUs (AMD EPYC).", "r²SCAN+rVV10 relaxation in VASP, 3 runs (24 atoms): 370 to 1,092 s each on 16 vCPUs (AMD EPYC, Intel Xeon).", "PBEsol permittivity and Born charges by perturbation theory in VASP, 3 runs (24 atoms): 752 to 2,305 s each on 16 vCPUs (AMD EPYC).", "r²SCAN+rVV10 forces on displaced atoms in VASP, 5 runs (24 atoms): 489 to 1,034 s each on 16 vCPUs (AMD EPYC, Intel Xeon).", "r²SCAN+rVV10 relaxation under constant forces in VASP (24 atoms): 923 s on 16 vCPUs (AMD EPYC).", "r²SCAN+rVV10 levels on a fine mesh in VASP (24 atoms): 790 s on 16 vCPUs (AMD EPYC).", "PBEsol relaxation under constant forces in VASP (24 atoms): 265 s on 16 vCPUs (AMD EPYC).", "PBEsol levels on a fine mesh in VASP, 4 runs (24 atoms): 353 to 521 s each on 16 vCPUs (AMD EPYC).", "LDA relaxation in VASP, 3 runs (24 atoms): 101 to 450 s each on 16 vCPUs (AMD EPYC, Intel Xeon).", "LDA forces on displaced atoms in VASP, 3 runs (24 atoms): 176 to 682 s each on 16 vCPUs (AMD EPYC, Intel Xeon).", "LDA permittivity and Born charges by perturbation theory in VASP (24 atoms): 1,068 s on 16 vCPUs (Intel Xeon).", "LDA relaxation under constant forces in VASP (24 atoms): 244 s on 16 vCPUs (AMD EPYC).", "LDA levels on a fine mesh in VASP (24 atoms): 268 s on 16 vCPUs (AMD EPYC).", "HSE06 single point in VASP, 3 runs (24 atoms): 945 to 2,399 s each on 32 vCPUs (AMD EPYC, Intel Xeon).", "dielectric-dependent hybrid single point in VASP (24 atoms): 898 s on 32 vCPUs (AMD EPYC)."]}